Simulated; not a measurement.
{"formula": "Sc2Ni6C", "space_group": "P4/mmm", "property": "Bader charges", "method": {"name": "r²SCAN, with Bader's analysis of the density", "program": "our DFT code", "known_error": "In our tests on over 100 crystals, our DFT code's and VASP's mean charges of an element differed by 0.01 e in the median, and by about 0.3 e at most, in perchlorates, where our DFT code's match a calculation with all the electrons."}, "notes": ["Sites are numbered by element in the order of the structure's list, and are given only where an element's atoms differ by 0.05 e or more.", "A Bader charge is not an oxidation state: in a salt it's usually smaller, and in an alloy it also counts how the atoms share the space.", "Our own script averages the atoms' charges, and gives any maximum of the density on a bond between two like atoms of a non-metal or metalloid to those atoms.", "Electrons between the atoms, as in an electride, count as an atom's unless the density has a maximum there."], "caution": "The crystal's structure or ground state is in some doubt; see the notes after the results.", "structure": {"cell": {"a": 3.82, "c": 7.262}, "sites": [["Sc", "2g", 0, 0, 0.2613], ["Ni", "2e", 0, 0.5, 0.5], ["Ni", "2f", 0, 0.5, 0], ["Ni", "2h", 0.5, 0.5, 0.2607], ["C", "1c", 0.5, 0.5, 0]], "relaxed_in": "r²SCAN", "starting_structure": "a calculated one, made by putting other elements into a structure from the Materials Project or the Crystallography Open Database and relaxing it with the learned potential PET-OMat"}, "values": {"mean_charges_e": {"Sc": 1.55, "Ni": -0.33, "C": -1.1}, "charges_of_unlike_sites_e": {"Ni1": -0.56, "Ni2": -0.14, "Ni3": -0.3}, "mean_basin_volumes_Å3": {"Sc": 9.7, "Ni": 13.1, "C": 8.3}}, "ground_state": {"method": "r²SCAN", "program": "our DFT code", "energy_above_hull_meV_per_atom": 36, "magnetic_order": "none"}, "notes_on_the_results": {"notes": ["The remaining notes are on the crystal's structure and ground state.", "Another structure of this formula, one from Alexandria in space group Fm-3m, lies 29 meV per atom below the crystal."]}, "run_times": {"this_property": ["Our DFT code, r²SCAN single point with Bader charges (9 atoms, 810 k-points): 36 s on 4 vCPUs (Intel Xeon)."]}}